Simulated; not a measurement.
{"formula": "HfAgAu", "space_group": "I4mm", "property": "Mössbauer parameters", "of": {"nucleus": "197Au"}, "method": {"name": "r²SCAN", "program": "dft", "known_error": "Those of linear gold(I) were 11 to 38% too small, and those of square-planar gold(III) up to 1.9 mm/s off, most of all where the measured one is near zero. These runs use the DFT code's usual PAW data, as the ground state did."}, "notes": ["The hyperfine field rests on the calculated magnetic order, leaves out its orbital and dipolar parts, which can be as large, and isn't given as a value. It has hardly been tested at this nucleus, and may be several times off.", "Spin–orbit coupling is left out, which can move the gradients at and beside Hf and Au. In our tests it moved some heavy elements' by next to nothing, and Bi's in Bi₂Se₃ by over half.", "The gradients are those of the magnetic state, whose order, uneven filling of the orbitals or slight distortion can give a site a gradient or an asymmetry that the structure's symmetry forbids.", "The line was fitted to shifts from −1.47 to +2.45 mm/s, so one outside that range may be further off."], "caution": "The crystal's structure or ground state is in some doubt; see the notes after the results.", "values": {"sites": {"Au": {"isomer_shift_mm_per_s": null, "quadrupole_splitting_mm_per_s": -0.65, "Vzz_1e21_V_per_m2": -6.12, "asymmetry": 0, "Vzz_axis": "along c (along its bonds to Ag and Hf)", "contact_hyperfine_field_T": null}}}, "structure": {"cell": {"a": 3.534, "c": 8.813}, "sites": [["Hf", "2a", 0, 0, 0], ["Ag", "2a", 0, 0, 0.3274], ["Au", "2a", 0, 0, 0.6654]], "relaxed_in": "r²SCAN", "starting_structure": "a calculated one from the Open Quantum Materials Database"}, "ground_state": {"method": "r²SCAN", "program": "dft", "energy_above_hull_meV_per_atom": 75, "magnetic_order": "ferromagnetic", "kind_of_order_is_decided_in_this_method": false}, "notes_on_the_results": {"notes": ["The parameters are for atoms at rest. Velocities are for the γ ray of 77.3 keV. The splitting has the sign of eQVzz, for the ground level's tabulated quadrupole moment Q of +547 mb (Stone, IAEA, INDC(NDS)-0833, 2021).", "At Au the isomer shift comes out as +4.56 mm/s.", "At Au the calculation gives a contact hyperfine field of −17.3 T, counted as positive along the crystal's net spin moment.", "By Löwdin's projections in the DFT code, Au's d orbitals hold 9.55 electrons, and dxy + dx²−y² − (dxz + dyz)/2 − dz² is +0.06, with z along the axis of Vzz. These counts move charge from anions to cations, so they compare only between sites with like neighbours, and to about 0.03 electron. A positive imbalance makes Vzz more positive, but uneven p orbitals, which aren't counted, often outweigh it.", "The isomer shift is against a source in Pt, from the density at the nucleus by a straight line that is fitted to the measured shifts of 12 sites. It misses those by nearly a fifth of their range, so the shift isn't given as a value.", "The remaining notes are on the crystal's structure and ground state.", "The magnetic order is undecided, since the lowest states are too close to rank with confidence. DFT often gives a metal weak moments that the real one lacks, so this one's may not be real."]}, "run_times": {"this_property": ["r²SCAN single point with electric field gradients (3 atoms, 18,432 k-points, spin-polarised): 2.3 min on 16 vCPUs (Intel Xeon).", "r²SCAN single point with electric field gradients on a coarser k-mesh as a check (3 atoms, 7,776 k-points, spin-polarised): 4.4 min on 4 vCPUs (Intel Xeon).", "r²SCAN single point (3 atoms, 4,000 k-points, spin-polarised): 2.9 min on 4 vCPUs (Intel Xeon).", "Together these used 66 vCPU-minutes."]}}